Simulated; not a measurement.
{"formula": "RbPuVS4", "space_group": "P2_1/m", "property": "relaxed structure and formation energy", "method": {"name": "r²SCAN+rVV10", "program": "dft", "known_error": "On compounds of Pa to Cm in our tests, with or without rVV10, it missed over 50 measured formation enthalpies by 0.07 to 0.08 eV per atom and 147 volumes by 2.2% on average."}, "notes": ["A learned potential took the relaxation's first steps, and DFT finished it. No distortion of lower symmetry was looked for, except any that an order of spins or orbitals brings, so the crystal may be unstable against one.", "The values with spin–orbit coupling rest on a further run, with no atom moved and the spins started along c. All the others leave it out. With Pa to Cm we haven't tested the coupling's effect on the formation energy against measurement, and it can differ much between functionals and between programs.", "The hull is built from a list of measured and predicted phases of these elements, in the same method. Most of those were relaxed by a learned potential and then loosely by DFT, which in a few left the potential's cell as it was.", "In our tests the cohesive energies of 22 transition metals missed by 0.4 eV per atom on average, and a compound carries its elements' errors in proportion.", "In our tests the cohesive energies of Th to Cm missed by up to 1 eV per atom.", "The density takes Pu's mass number as 244.", "A label such as S1 counts that element's sites, in the structure's order.", "Our list of phases has no other structure of this formula, so none was compared.", "A partly filled 5f shell has several states in r²SCAN, and a calculation can end in one that is up to 0.1 eV per atom above the lowest, with another gap and another ranking of the magnetic orders.", "The moments on plutonium are the spins alone, without the orbital moment, which opposes the spin and is usually as large or larger. The real moments on plutonium, and their order, may be quite different, or they may vanish. With five 5f electrons plutonium's real moment is about 1 μB at most, and with six it is zero, so a larger spin here doesn't mean a larger real moment.", "Plutonium has no stable isotope, so this crystal is radioactive.", "r²SCAN+rVV10 can choose the wrong magnetic order, or give one to a crystal that really has none."], "caution": "Some of these results are doubtful; see the notes after them.", "structure": {"cell": {"a": 6.498, "b": 6.543, "c": 8.932, "beta": 108.62}, "sites": [["Rb", "2e", 0.2369, 0.25, 0.4389], ["Pu", "2e", 0.2718, 0.25, 0.9462], ["V", "2e", 0.7203, 0.25, 0.8281], ["S", "2e", 0.9226, 0.25, 0.0723], ["S", "2e", 0.9139, 0.25, 0.6679], ["S", "4f", 0.4917, 0.5077, 0.7916]], "relaxed_in": "r²SCAN+rVV10", "before_relaxation": {"source": "a calculated one from the Alexandria database", "space_group": "P2_1/m", "cell": {"a": 6.516, "b": 6.56, "c": 9.148, "beta": 108.08}, "sites": [["Rb", "2e", 0.2283, 0.25, 0.4367], ["Pu", "2e", 0.2745, 0.25, 0.9518], ["V", "2e", 0.7196, 0.25, 0.8323], ["S", "2e", 0.9241, 0.25, 0.0699], ["S", "2e", 0.9242, 0.25, 0.6818], ["S", "4f", 0.4922, 0.5082, 0.7951]]}}, "values": {"formation_energy_eV_per_atom": -1.554, "energy_above_hull_meV_per_atom": 58, "cohesive_energy_eV_per_atom": 4.66, "band_gap_eV": 0.19, "gap_is_direct": false, "least_direct_gap_eV": 0.24, "density_g_per_cm3": 4.69, "volume_Å3_per_atom": 25.71, "magnetic_order": "ferromagnetic", "kind_of_order_is_decided_in_this_method": false, "net_moment_μB_per_formula_unit": 6.0, "formation_energy_with_spin_orbit_eV_per_atom": -1.543, "band_gap_with_spin_orbit_eV": 0.15, "dimensions_of_bonding": 3, "is_polar": false, "nearest_neighbours_Å": {"V–S": 2.16, "Pu–S": 2.81, "Rb–S": 3.26}, "neighbours": {"Rb": "8 S at 3.26 to 3.49 Å", "Pu": "8 S (1 at 2.81, 5 at 2.84 and 2 at 3.49 Å) and 2 V at 3.40 Å [1 more S at 4.01 Å]", "V": "4 S (1 at 2.16, 1 at 2.19 and 2 at 2.20 Å) and 2 Pu at 3.40 Å [VS₄ tetrahedron, angles 100 to 114°]", "S1": "1 V at 2.16 Å, 3 Pu (1 at 2.84 and 2 at 3.49 Å) and 1 Rb at 3.26 Å", "S2": "1 V at 2.19 Å, 1 Pu at 2.81 Å and 3 Rb (1 at 3.37 and 2 at 3.46 Å)", "S3": "1 V at 2.20 Å, 2 Pu at 2.84 Å and 2 Rb at 3.49 Å"}, "shortest_distances_of_other_pairs_Å": {"Rb–V": 3.87}, "lowest_mixture_of_other_formulas": [{"formula": "Pu3S5", "space_group": "Pnma", "share_of_atoms": 0.361, "formation_energy_eV_per_atom": -2.043, "structure_is_by_analogy": true}, {"formula": "Rb3VS4", "space_group": "Pnma", "share_of_atoms": 0.316, "formation_energy_eV_per_atom": -1.405, "structure_is_from": "the Materials Project"}, {"formula": "RbV5S8", "space_group": "C2/m", "share_of_atoms": 0.289, "formation_energy_eV_per_atom": -1.306, "structure_is_from": "the Materials Project"}, {"formula": "RbPu2S6", "space_group": "Immm", "share_of_atoms": 0.034, "formation_energy_eV_per_atom": -1.566, "structure_is_by_analogy": true}], "energy_above_that_mixture_meV_per_atom": 58}, "notes_on_the_results": {"notes": ["Through its 8 S, Pu shares edges with 4 Pu and 4 V, and corners with 2 Pu. Through its 4 S, V shares edges with 4 Pu. That count leaves out Rb.", "The formation energy is relative to bcc Rb, distorted δ-Pu (not its usual form, antiferromagnetic in r²SCAN+rVV10, unlike the real metal), bcc V and orthorhombic S₈.", "The magnetic order is undecided, since the states that were compared may fill their orbitals differently.", "The band gap is indirect, from a point near k = (0.47, 0.24, −0.08) to the zone-boundary point k = (0.5, 0, −0.5). Both edges of the gap belong to the majority spin. The least direct gap within one spin lies at a point near k = (0.42, 0.01, −0.18). r²SCAN puts the filled 5f levels of plutonium too high and the empty ones too low, so the real gap may be much wider than r²SCAN's. Here k is in the reciprocal axes of the conventional cell.", "Spin–orbit coupling changes the gap by at most a third, and on average narrows the direct gaps by under a third of the least one, so the bands are taken not to be inverted by it."]}, "run_times": {"relaxation_and_ground_state": ["The learned potential PET-OMat, first guess at the structure, which DFT may not use (14 atoms): 8 s on 4 vCPUs (Intel Xeon).", "r²SCAN+rVV10 single point (14 atoms, 24 k-points, spin-polarised): 2.1 min on 4 vCPUs (Intel Xeon).", "r²SCAN+rVV10 single point, 36 runs (spin-polarised): from 20 s (14 atoms, 72 k-points, light settings) to 12 min (28 atoms, 36 k-points, light settings) on 16 vCPUs (Intel Xeon), summing to 85 min.", "r²SCAN+rVV10 relaxation, 4 runs (spin-polarised): from 1.8 min (28 atoms, 60 k-points, 2 steps) to 9.4 min (28 atoms, 36 k-points, 8 steps) on 16 vCPUs (Intel Xeon), summing to 23 min.", "r²SCAN+rVV10 relaxation (28 atoms, 32 k-points, spin-polarised, 4 steps): 7.7 min on 32 vCPUs (Intel Xeon).", "r²SCAN+rVV10 single point with band energies, 4 runs (14 atoms, spin-polarised): from 50 s (36 k-points, bands at 22 k-points) to 11 min (120 k-points, bands at 130 k-points) on 16 vCPUs (Intel Xeon), summing to 27 min.", "r²SCAN+rVV10+SOC single point with band energies, 2 runs (14 atoms, 36 k-points): 5.3 min (bands at 22 k-points) and 20 min (with a search for the band edges over many further k-points) on 16 vCPUs (Intel Xeon).", "Together these used 47 vCPU-hours."]}}